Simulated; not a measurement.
{"formula": "RbAg(NO3)2", "space_group": "P2_1/c", "property": "effective masses", "method": {"name": "r²SCAN without spin–orbit coupling or phonons, as the bare bands' conductivity masses, averaged over each edge's carriers at 300 K", "program": "The DFT code and BoltzTraP2 26.3.1", "known_error": "We have no test on bands as narrow as its holes', whose masses depend strongly on the functional, and whose real carriers often hop as small polarons, while in our tests the electrons' masses of 12 semiconductors were 8% off HSE06's."}, "notes": ["A carrier's mass is the harmonic mean over directions.", "The distance to the next band is the least at one k-point, among the states within 0.1 eV of the edge.", "Values are capped at 50 mₑ. A heavier mass is only rough, and the interpolation's noise can make it far too light.", "Coordinates of k are in the reciprocal axes of the conventional cell.", "The remaining notes are on the crystal's structure and ground state.", "r²SCAN puts Cu's and Ag's filled d levels too high, so such a compound's gap is typically 0.8 to 1.5 eV too narrow, and can close."], "structure": {"cell": {"a": 8.239, "b": 5.036, "c": 14.102, "beta": 95.58}, "sites": [["Rb", "4e", 0.2358, 0.0475, 0.4385], ["Ag", "4e", 0.3032, 0.5739, 0.2225], ["N", "4e", 0.0639, 0.1318, 0.1687], ["N", "4e", 0.4385, 0.0354, 0.1047], ["O", "4e", 0.0693, 0.519, 0.3516], ["O", "4e", 0.0889, 0.1439, 0.6317], ["O", "4e", 0.1733, 0.0305, 0.225], ["O", "4e", 0.3311, 0.5424, 0.5432], ["O", "4e", 0.4763, 0.225, 0.6124], ["O", "4e", 0.489, 0.132, 0.8382]], "relaxed_in": "r²SCAN", "starting_structure": "a measured one from the Crystallography Open Database"}, "values": {"electron_mass_mₑ": 2.5, "electron_masses_by_direction_mₑ": {"along b": 1.4, "at 5° from [101]": 3.2, "at 21° from a": 6.0}, "electron_density_of_states_mass_mₑ": 2.5, "effective_density_of_conduction_states_at_300_K_per_cm3": 1e+20, "conduction_bottom_at": "zone-boundary point k = (0.5, 0, 0)", "distance_to_the_next_conduction_band_eV": 0.0, "hole_mass_mₑ": 11, "hole_masses_by_direction_mₑ": {"along b": 5.5, "along a": 10, "normal to the ab plane": "over 50"}, "hole_density_of_states_mass_mₑ": 11, "effective_density_of_valence_states_at_300_K_per_cm3": 8.9e+20, "valence_top_at": "zone-boundary point k = (0.5, 0, 0)", "distance_to_the_next_valence_band_eV": 0.0}, "ground_state": {"method": "r²SCAN", "program": "dft", "energy_above_hull_meV_per_atom": 0, "magnetic_order": "none"}, "notes_on_the_results": {"notes": ["Holes, whose edge lies at the zone-boundary point k = (0.5, 0, 0): 5.52 mₑ along b, 10.4 along a and 150 normal to the ab plane, with a harmonic mean of 10.6. Their density-of-states mass, with all bands and valleys, is 10.8 mₑ. Two bands meet at the edge, to within 5 meV."]}, "run_times": {"this_property": ["r²SCAN single point with band energies, 5 runs (40 atoms, 18 k-points): from 14 s (bands at 33 k-points) to 1.9 min (bands at 320 k-points) on 16 vCPUs, summing to 5.5 min.", "r²SCAN single point with band energies (40 atoms, 18 k-points, bands at 1 k-point): 24 s on 4 vCPUs (AMD EPYC).", "BoltzTraP2, band interpolation and Boltzmann transport (40 atoms, 13 bands, 233 irreducible k-points): 5 s on 4 vCPUs (AMD EPYC).", "Together these used 90 vCPU-minutes."]}}